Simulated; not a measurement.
{"material": "C2/c Nb₂O₅(100) on monolayer MoS₂", "what": "A dielectric film's permittivity, and the inverse capacitance of its ideal interface, calculated in r²SCAN+rVV10", "check_against_measurements": "The interface capacitance from this method failed its check against measurements, so it is only an ideal, abrupt interface's and shouldn't be taken for a real device's. On six measured capacitors it did worse than guessing, being about 60 m²/F too low for two of amorphous Al₂O₃, for which sapphire stood in, and from 7 too low to 9 too high for the others. The permittivities were far better than guessing, but also missed the bars that were set beforehand: the static one through a few crystals with soft modes, and the electronic one narrowly.", "cell": {"method": "Both lattices are from r²SCAN+rVV10 in VASP, and the channel is strained to fit the film. This is the pair's smallest fit, whose faces needn't be those that would grow. The learned potential PET-MAD, with D3's dispersion, relaxed 32 placings and chose the endings and how the two lie, on a thicker channel that was then cut to one layer. r²SCAN+rVV10 in our DFT code then relaxed the stack to 0.01 eV/Å, within any symmetry that it nearly had, and with the channel's furthest plane of atoms held where that potential left it. The DFT runs have no spin. It wasn't searched for unstable modes, and nothing tests whether the two would react.", "film": {"bulk_lattice_lengths_A": [12.77, 4.868, 5.545], "atoms": 112, "thickness_between_outer_atoms_A": 23.7, "plane_at_the_interface_before_relaxing": "4 O"}, "channel": {"bulk_lattice_lengths_A": [3.175, 3.175, 12.402], "atoms": 18, "thickness_between_outer_atoms_A": 3.1, "plane_at_the_interface_before_relaxing": "6 S", "strain_in_the_plane": "+2.2% and +0.8%"}, "shortest_distance_across": "3.01 Å, from the channel's S to the film's O"}, "warnings": ["The film meets the channel with a bare cut of its crystal, whose atoms lack neighbours. A real, passivated face may lie further off, and each Å of vacuum adds 11.3 m²/F."], "definitions": "The permittivity is along the film's normal. For a film of thickness t, 1/C per area is t/(ε ε₀) plus this one interface's inverse capacitance, and a capacitor's other interface adds its own. t counts from where the film would begin if all its atoms had the density of its middle, and each Å by which that plane is moved into the film adds 11.29/ε m²/F. A negative value only means that the film acts thinner than t. The added oxide thickness is the same quantity in Å of SiO₂. The channel's quantum capacitance is left out, and is a further term in series, which can be far larger. Here t counts from 2.08 Å above the channel's highest atom. Our DFT code's own output counts t from the input's dielectric_boundary, midway between the two sides, so it prints another value.", "with_relaxed_ions": {"method": "r²SCAN+rVV10, on 6×3 k-points with 0.026 eV of Fermi–Dirac smearing. A charged sheet over the film draws in 3×10¹² holes per cm², and the values come from a straight line through the potential's change in the film. The ions relax in its field, at 0 K, with the film free along its normal and in shear but clamped in its plane. Constant forces cancel those that the first relaxation left. Electrons were tried first, with frozen ions, and gave no value.", "program": "Our DFT code (PAW, 500 eV)", "known_error": "The permittivity was a median of 4% from measurements at room temperature, on 39 crystals, but four of the five measured above 30 came out 18 to 110% too high. The inverse capacitance failed its check, and in trials on about 40 stacks a thicker film, a tighter relaxation or an electrode's finer k-mesh moved it by up to 0.8 m²/F, but for one that then fell into another structure.", "warnings": ["Some of these results are doubtful; see the notes after them."], "errors_from_the_lines_bend_and_any_leak_alone": {"permittivity": 4.0, "inverse_capacitance_m2_per_F": 0.4}, "static_permittivity": 39.5, "inverse_interface_capacitance_m2_per_F": 8.0, "added_oxide_thickness_A": 2.8, "notes_on_the_results": {"warnings": ["The gate stack's results may be inaccurate because the permittivity varies by 11.1% near the middle of the film. Use a thicker film of one material.", "So high a permittivity rests on a soft mode, and is very sensitive to the lattice and the temperature."]}}, "with_frozen_ions": {"method": "r²SCAN+rVV10, on 6×3 k-points with 0.026 eV of Fermi–Dirac smearing. A charged sheet over the film draws in 3×10¹² holes per cm², and the values come from a straight line through the potential's change in the film. The ions are frozen. Electrons were tried first, with frozen ions, and gave no value.", "program": "Our DFT code (PAW, 500 eV)", "known_error": "The permittivity was 5% too high on average, against 36 measured crystals. This inverse capacitance wasn't compared with measurements. A k-mesh twice as fine moved it by up to 0.3 m²/F on ten electrodes. VASP repeated it within 0.5 on five of the six stacks that had a value in both codes.", "errors_from_the_lines_bend_and_any_leak_alone": {"permittivity": 0.04, "inverse_capacitance_m2_per_F": 0.2}, "electronic_permittivity": 5.78, "inverse_interface_capacitance_m2_per_F": 8.7, "added_oxide_thickness_A": 3.0}, "bulk_crystal": {"method": "The dielectric response of the film's bulk crystal in r²SCAN+rVV10, along the film's normal, at 0 K and in a fixed cell", "program": "our DFT code", "known_error": "Against measurements, the electronic value was 5% too high on average (41 crystals). The static one was a median of 5% off (43), but up to 60% too high where a mode is soft, and over three times too high in rutile.", "pressure_at_this_lattice_GPa": 0.1, "static_permittivity": 39.3, "electronic_permittivity": 5.78}, "structure": {"about": "As relaxed above. The first 112 atoms are the film's.", "cell_in_the_plane_A": [[0.0, 5.545], [-9.736, 0.0]], "symbols": "O O Nb Nb O O O O O O Nb Nb O O O O Nb Nb O O O O O O Nb Nb O O O O Nb Nb O O O O O O Nb Nb O O O O Nb Nb O O O O O O Nb Nb O O O O Nb Nb O O O O O O Nb Nb O O O O Nb Nb O O O O O O Nb Nb O O O O Nb Nb O O O O O O Nb Nb O O O O Nb Nb O O O O O O Nb Nb O O S Mo S S Mo S S Mo S S Mo S S Mo S S Mo S", "positions_A": "-2.27 3.51 35.35; -2.61 0.74 35.35; -1.36 1.88 34.56; -3.52 4.65 34.56; -0.12 0.47 34.54; -4.76 3.24 34.54; -2.94 4.77 32.77; -1.94 2.00 32.76; -4.60 1.13 31.43; -0.28 3.91 31.43; -3.62 5.22 31.04; -1.26 2.44 31.04; -2.79 3.34 30.23; -2.09 0.57 30.23; -4.53 5.05 29.14; -0.35 2.28 29.14; -3.70 3.17 28.32; -1.18 0.40 28.32; -2.72 1.71 27.93; -2.16 4.48 27.93; -0.49 0.87 26.60; -4.39 3.64 26.60; -2.16 2.80 25.26; -2.72 5.58 25.26; -1.18 1.34 24.88; -3.70 4.12 24.88; -0.36 5.01 24.06; -4.52 2.23 24.06; -2.09 1.18 22.97; -2.79 3.95 22.97; -1.27 4.84 22.16; -3.61 2.07 22.16; -0.28 3.38 21.77; -4.60 0.61 21.77; -2.93 2.54 20.43; -1.95 5.31 20.43; -4.60 4.47 19.10; -0.28 1.70 19.10; -3.62 3.01 18.71; -1.26 0.24 18.71; -2.79 1.13 17.90; -2.09 3.90 17.90; -4.52 2.84 16.81; -0.36 0.07 16.81; -3.69 0.96 15.99; -1.19 3.73 16.00; -2.72 5.04 15.60; -2.16 2.27 15.60; -0.52 4.18 14.27; -4.36 1.42 14.26; -2.30 0.21 12.53; -2.58 2.99 12.46; -1.10 4.31 12.48; -3.78 1.54 12.47; -0.20 2.66 11.72; -4.68 5.47 11.70; -7.14 3.51 35.35; -7.48 0.74 35.35; -6.23 1.88 34.56; -8.39 4.65 34.56; -4.99 0.47 34.54; -9.63 3.24 34.54; -7.81 4.77 32.76; -6.81 2.00 32.77; -9.47 1.13 31.43; -5.15 3.91 31.43; -8.49 5.22 31.04; -6.13 2.44 31.04; -7.66 3.34 30.23; -6.96 0.57 30.23; -9.39 5.05 29.14; -5.22 2.28 29.14; -8.56 3.17 28.32; -6.05 0.40 28.32; -7.58 1.71 27.93; -7.03 4.48 27.93; -5.36 0.87 26.60; -9.26 3.64 26.60; -7.03 2.80 25.26; -7.59 5.58 25.26; -6.05 1.34 24.88; -8.57 4.12 24.88; -5.23 5.01 24.06; -9.39 2.23 24.06; -6.96 1.18 22.97; -7.66 3.95 22.97; -6.13 4.84 22.16; -8.48 2.07 22.16; -5.15 3.38 21.77; -9.46 0.60 21.77; -7.79 2.54 20.43; -6.82 5.31 20.43; -9.46 4.47 19.10; -5.15 1.70 19.10; -8.48 3.01 18.71; -6.13 0.24 18.71; -7.66 1.13 17.90; -6.96 3.90 17.90; -9.39 2.84 16.81; -5.22 0.07 16.81; -8.56 0.96 16.00; -6.05 3.74 15.99; -7.59 5.04 15.60; -7.03 2.27 15.60; -5.38 4.20 14.26; -9.23 1.40 14.27; -7.17 0.21 12.46; -7.45 2.98 12.53; -5.96 4.32 12.47; -8.65 1.54 12.48; -5.06 2.69 11.70; -9.55 5.43 11.72; -4.06 4.14 6.00; -5.68 3.22 7.54; -4.06 4.14 9.07; -7.31 4.14 6.02; -8.93 3.23 7.57; -7.29 4.15 9.11; -5.69 1.37 6.00; -7.30 0.45 7.54; -5.69 1.37 9.07; -0.81 4.15 6.02; -2.45 3.22 7.54; -0.84 4.15 9.09; -8.94 1.38 6.02; -0.82 0.46 7.57; -8.90 1.37 9.09; -2.43 1.37 6.02; -4.07 0.45 7.54; -2.46 1.38 9.11"}, "run_times": ["structure search with the learned potential PET-MAD and D3 (148 atoms): 237 s on 16 vCPUs (AMD EPYC).", "r²SCAN+rVV10 relaxation of the stack in our DFT code (130 atoms): 398 s on 16 vCPUs (AMD EPYC).", "r²SCAN+rVV10 gating of the stack with frozen ions in our DFT code, 2 runs (130 atoms): 479 to 532 s each on 16 vCPUs (AMD EPYC).", "r²SCAN+rVV10 gating of the stack with relaxed ions in our DFT code (130 atoms): 1,897 s on 32 vCPUs (AMD EPYC).", "r²SCAN+rVV10 dielectric response of the bulk crystal in our DFT code (14 atoms): 146 s on 16 vCPUs (AMD EPYC)."]}